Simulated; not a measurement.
{"formula": "SrCaAgGa", "space_group": "F-43m", "property": "plasma frequency and Fermi velocity", "method": {"name": "r²SCAN", "program": "The DFT code and BoltzTraP2 26.3.1", "known_error": "In our tests on 28 metals, its plasma frequencies missed the measured ones by 13% in the median and were mostly too high, most of all in the magnets Fe and FeSn, at 1.7 and 2.6 times the measured."}, "notes": ["BoltzTraP2 interpolated the bands from 72 irreducible k-points. The sums over the Fermi surface are at 300 K, without spin–orbit coupling. The plasma frequency is Drude's, unscreened. All electrons are taken to have one mean free path λ, which isn't calculated. Correlations that make electrons heavier are left out."], "values": {"plasma_frequency_eV": 4.84, "rms_fermi_velocity_1e5_m_per_s": 5.99, "resistivity_times_mean_free_path_1e-16_ohm_m2": 13.2}, "structure": {"cell": {"a": 7.569}, "sites": [["Sr", "4a", 0, 0, 0], ["Ca", "4b", 0.5, 0.5, 0.5], ["Ag", "4c", 0.25, 0.25, 0.25], ["Ga", "4d", 0.75, 0.75, 0.75]], "relaxed_in": "r²SCAN", "starting_structure": "a calculated one from the Alexandria database"}, "ground_state": {"method": "r²SCAN", "program": "dft", "energy_above_hull_meV_per_atom": 92, "magnetic_order": "none"}, "notes_on_the_results": {"notes": ["On their own k-mesh, these sums have 0.68 states per eV and atom at the Fermi level."]}, "run_times": {"this_property": ["r²SCAN single point with band energies, 3 runs (4 atoms, 432 k-points): from 9 s (bands at 72 k-points) to 24 s (bands at 320 k-points) on 4 vCPUs (Intel Xeon), summing to 46 s.", "BoltzTraP2, band interpolation and Boltzmann transport, 2 runs (4 atoms, 3 bands): 7 s (72 irreducible k-points) and 8 s (35 irreducible k-points) on 4 vCPUs (AMD EPYC).", "Together these used 4.1 vCPU-minutes."]}}